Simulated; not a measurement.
{"formula": "Ba3P14", "space_group": "P2_1/c", "property": "orbital make-up of the electronic states", "method": {"name": "r²SCAN, with Löwdin's projections of the states", "program": "our DFT code", "known_error": "In our tests on 61 crystals, our DFT code and VASP agreed within 0.05 eV on a centre and 1 point on a share nine times in ten, but another choice of orbitals often changes a share by 10 to 60% of itself, and typically moves a centre by 0.1 eV, or by 0.3 for an early metal's d and 0.7 for a metal's p."}, "notes": ["Our DFT code projects the states on free atoms' orbitals, made orthogonal by Löwdin's method, and our own script averages over energy, so counts and shares are approximate.", "A shell's centre is the mean energy of the middle 80% of its filled states, over all its element's atoms, and its marks are the means around their 10% and 90% points. Its count includes its share of the bonds, so a formally empty shell has one too.", "Energies are from the valence-band top, and states are counted down to −17 eV. A shell may have gaps between its marks, so its centre is a mean and needn't be a level. Weight in a distant band can pull a mark far out, and the centre too.", "The shares of the highest filled and the lowest empty state are means over any states that are degenerate with them. Those within 0.3 eV can differ, since a flatter band nearby can outweigh that state.", "The rest of the states lies in shells that aren't named, such as most elements' outer s, or in no orbital, as between the atoms. Most metals' empty p shells aren't projected on, so their neighbours' counts and shares take in part of that weight.", "The empty d shell of Ba is projected on for the shares, and not for the counts.", "The d shell of Ba is wide enough to take in part of the neighbours' states, so its weight in the filled states can be too high.", "These states are calculated without spin–orbit coupling, which would split Ba 5p.", "The remaining notes are on the crystal's structure and ground state.", "The gap in r²SCAN is typically 20 to 30% too narrow, by our tests."], "structure": {"cell": {"a": 6.563, "b": 13.136, "c": 12.097, "beta": 122.28}, "sites": [["Ba", "2a", 0, 0, 0], ["Ba", "4e", 0.1783, 0.1518, 0.3841], ["P", "4e", 0.0534, 0.1512, 0.6494], ["P", "4e", 0.263, 0.2247, 0.1431], ["P", "4e", 0.2807, 0.011, 0.686], ["P", "4e", 0.296, 0.0864, 0.8557], ["P", "4e", 0.3732, 0.7141, 0.7258], ["P", "4e", 0.3884, 0.6815, 0.5525], ["P", "4e", 0.4083, 0.5632, 0.8142]], "relaxed_in": "r²SCAN", "starting_structure": "a measured one from the Crystallography Open Database"}, "values": {"filled_shells": {"Ba 5p": {"electrons_per_atom": 6.0, "centre_eV": -12.97, "lower_mark_eV": -13.2, "upper_mark_eV": -12.3}, "P 3p": {"electrons_per_atom": 3.6, "centre_eV": -3.02, "lower_mark_eV": -9.2, "upper_mark_eV": -0.5}}, "shares_within_0.3_eV_of_the_valence_band_top_percent": {"P 3p": 89, "Ba 5d": 6, "the rest": 5}, "shares_within_0.3_eV_of_the_conduction_band_bottom_percent": {"P 3p": 46, "Ba 5d": 32, "the rest": 22}, "shares_of_the_highest_filled_state_percent": {"P 3p": 91, "Ba 5d": 3, "the rest": 6}, "shares_of_the_lowest_empty_state_percent": {"P 3p": 45, "Ba 5d": 34, "the rest": 22}}, "ground_state": {"method": "r²SCAN", "program": "our DFT code", "energy_above_hull_meV_per_atom": 0, "magnetic_order": "none"}, "notes_on_the_results": {"notes": ["The highest energy at which Ba 5p holds most of the states is −12.73 eV, and the next band begins 0.40 eV above that."]}, "run_times": {"this_property": ["Our DFT code, r²SCAN single point with density of states, 2 runs (34 atoms, 36 k-points, 270-point k-mesh for the density of states): 92 to 98 s each on 16 vCPUs (AMD EPYC).", "Of these, the runs added for the analysis of the shells (methods run: r²SCAN) used 25 vCPU-minutes.", "Of these, the runs added for the analysis of the band edges (methods run: r²SCAN) used 26 vCPU-minutes.", "A calculation may also rest on runs that weren't added for it."]}}